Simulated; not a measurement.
{"material": "anatase TiO₂ with 1 Ge for Ti in 8 formula units, stress-free", "wanted": "its permittivity, soft modes and gap, as a capacitor's dielectric", "series": ["anatase TiO₂ with 1 M for Ti in 8 formula units, stress-free: M changes", "anatase TiO₂ with n times 1 Ge for Ti, in the lowest arrangement found, stress-free: the share changes", "anatase TiO₂ with n times 1 Ge for Ti, with its cations in a quasi-random order, stress-free: the share changes"], "method": "Plane-wave PAW DFT in VASP 6.6.1 (a patched build, r10), at 0 K and without spin, in a neutral periodic cell, Ti₇GeO₁₆. It has a cutoff of 600 eV, mostly the GW potentials, a correction for Pulay stress, and 8 k-points, moved a quarter of a step off Γ. The learned potential PET-MAD searched for distortions from 34 shaken starts, and PBEsol relaxed its lowest minimum. Each functional relaxed the atoms and the lattice itself, and went on downhill wherever a vibration at Γ was unstable, alone or with a strain, whose stiffness was taken from the learned potential. So only distortions with this cell's period were tried. Force constants are by central differences: along all 69 directions in PBEsol, and along the soft and polar ones (14 in r²SCAN+rVV10 and 16 in the LDA) in the others, with PBEsol's between the rest. Optical permittivities and Born charges are by perturbation theory, which VASP doesn't have for meta-GGAs. So each permittivity that is labelled r²SCAN+rVV10 has that functional's structure and forces, but PBEsol's optical part and Born charges on that structure. For fields of 1 MV/cm, the atoms are relaxed at fixed strain under the field's forces on their zero-field Born charges, with the symmetry that the field leaves. Gaps are on a finer mesh through Γ. A hybrid's is for the r²SCAN+rVV10 structure, as PBEsol's gap there plus the hybrid's change from it on a coarse mesh. The dielectric-dependent hybrid is PBE0 with its share of exact exchange set to 1 over PBEsol's mean optical permittivity there. In r²SCAN+rVV10 the force on an atom of Ge has a numerical ripple as it crosses the real-space grid. That was measured by sliding the whole crystal rigidly, at one k-point, and taken off the force constants, though some of it remains in the structure and in the values in a field. ", "definitions": "Permittivities are relative and at fixed strain, for one domain with classical ions at 0 K, and have no part from moving walls, hopping defects or carriers. a, b and c are the conventional axes of the ideal anatase structure, as this cell deforms them. Where it shears them, values along a, b and c are along the three perpendicular directions that lie nearest to them. A mean is a third of the trace. A numerical range is for every force constant being 0.1 eV/Å² stiffer or softer, and a permittivity is given as over a value where a direction that carries a dipole is too flat to resolve. The permittivity between two fields is the change in electric displacement over the change in field, each applied to the relaxed cell. An axis's soft mode is the lowest transverse vibration that gives at least a tenth of the ions' permittivity along it, or else the one that gives most. Where several give about a tenth, a slight change in the forces can change which that is. A negative frequency is an imaginary one. A polar distortion is one that allows a polarisation which the ions on their ideal sites wouldn't, and may be only a dopant's off-centring. Shifts are from the nearest ideal sites, less the anions' mean shift. Their polarisation has no part from the electrons, and includes that of the atoms that move around a dopant or vacancy, which isn't ferroelectricity. Space groups hold within 0.012 Å, and coordinations are Hoppe's effective ones. A cell's framework is the bonds of the cations on Ti's sites, up to 1.3 times each one's mean length. The cell counts as its phase while it keeps most of the ideal framework's bonds, gains few others, and keeps roughly its shape, so it may be tilted, distorted, or rebuilt around a dopant.", "known_errors": ["Against measurements, where the first method is judged by marks that were set beforehand. In these checks alone, a cell with any polar distortion counts as having a 1/ε of 0, since none of the measured crystals is ferroelectric.", "1/ε of rutile, anatase, SnO₂ and GeO₂ at room temperature, in r²SCAN+rVV10, PBEsol and the LDA: 7 values are off by a mean 27%, 31% and 21%, or with signs −23%, −31% and −19% (mark 20%). That misses.", "1/ε of rutile, titanates and BaZrO₃ under 50 K, in r²SCAN+rVV10, PBEsol and the LDA: 6 values are off by a mean 32%, 49% and 31%, or with signs −27%, −49% and −2.7% (mark 20%). That misses.", "1/ε between undoped oxides or their axes, in r²SCAN+rVV10, PBEsol and the LDA: 20 changes are off by 23%, 24% and 26% of their mean size (mark 50%); the sign is right in 20, 20 and 20 of 20 (mark 80%). That passes. Scored again afterwards, with each polar cell's own permittivity: 20 changes are off by 24%, 26% and 26% of their mean size; the sign is right in 20, 19 and 20 of 20.", "1/ε with doping or alloying, in rutile, perovskites and MgO, where Al in rutile has only a sign, in r²SCAN+rVV10, PBEsol and the LDA: 7 changes are off by 132%, 122% and 136% of their mean size (mark 50%); the sign is right in 8, 5 and 7 of 10 (mark 80%). That misses. Scored again afterwards, with each polar cell's own permittivity: 7 changes are off by 62%, 72% and 63% of their mean size; the sign is right in 8, 6 and 7 of 10.", "SrTiO₃'s permittivity between ±1 MV/cm at room temperature, from a fit that is probably extrapolated, and which of two directions in rutile a field lowers more, in r²SCAN+rVV10, PBEsol and the LDA: 1 value is off by 39%, 54% and 17%, or with signs 39%, 54% and 17% (mark 30%); the sign is right in 1, 1 and 1 of 1 (mark 100%). That misses.", "Undoped oxides' soft modes at room temperature, in r²SCAN+rVV10, PBEsol and the LDA: 11 values are off by a mean 17%, 27% and 15%, or with signs −14%, −27% and −9% (mark 15%). That misses.", "Undoped oxides' lattice constants at room temperature, in r²SCAN+rVV10, PBEsol and the LDA: 12 values are off by a mean 0.2%, 0.3% and 1.2%, or with signs −0.2%, −0.3% and −1.2% (mark 0.5%). That passes.", "Undoped oxides' optical permittivity, which for the first method is PBEsol's on its structure, in r²SCAN+rVV10, PBEsol and the LDA: 7 values are off by a mean 15%, 16% and 15%, or with signs 15%, 16% and 15% (mark 10%). That misses.", "Undoped oxides' gaps, mostly optical ones, in HSE06, the dielectric-dependent hybrid, r²SCAN+rVV10, PBEsol and the LDA: 18 values are off by a mean 8%, 6%, 29%, 42% and 40%, or with signs −2.6%, 3.0%, −29%, −42% and −40% (mark 10%); 11 changes are off by 38%, 20%, 38%, 48% and 43% of their mean size (mark 50%); the sign is right in 10, 11, 10, 9 and 10 of 11 (mark 80%). That passes.", "A ferroelectric cell's permittivity is that of one frozen domain. So a dopant or strain that makes it more polar can lower it here, and yet raise it at room temperature, by bringing the Curie point nearer. No such permittivity has a check against measurements.", "A finer k-mesh moved a soft mode's force constant by up to 0.1 eV/Å² in rutile, anatase and SrTiO₃, which is about 3% of a permittivity of 100, and 30% of one of 1,000. Equivalent axes can differ by as much. Four cases were repeated whole on finer meshes, which moved their gaps by under 1%.", "In the first 63 repeats in Quantum ESPRESSO, with other potentials, PBEsol's 1/ε differed by a median 3%. Soft crystals differed more: KTaO₃'s permittivity was about 330 here and 2,500 there, and BaO's 109 and 75.", "A doped cell is one arrangement, and not an average over them. So the arrangement, and the cell's shape, can decide the sign of a change, and of a trend with the share.", "The learned potential slightly favours polar forms. Of the first 135 cells that were searched again from another seed, two ended lower, by 1 and 4 meV per formula unit. "], "static_permittivity_along_a_b_c": {"r²SCAN+rVV10": [43.1, 43.1, 24.1], "PBEsol": [46.3, 46.3, 25.4], "LDA": [40.0, 40.0, 23.9]}, "mean_static_permittivity": {"r²SCAN+rVV10": 36.8, "PBEsol": 39.3, "LDA": 34.6}, "optical_permittivity_along_a_b_c": {"PBEsol on the r²SCAN+rVV10 structure": [6.46, 6.46, 6.08], "PBEsol": [6.44, 6.44, 6.07], "LDA": [6.46, 6.46, 6.06]}, "along b (the most polarisable axis in PBEsol)": {"static_permittivity's_numerical_range": {"r²SCAN+rVV10": [42.6, 43.6], "PBEsol": [45.7, 46.8], "LDA": [39.6, 40.4]}, "permittivity_between_fields_of_±1_MV_per_cm": {"r²SCAN+rVV10": 42.9, "PBEsol": 45.9, "LDA": 39.9}, "polarisation_gained_in_each_field_uC_per_cm2": {"r²SCAN+rVV10": [3.71, 3.71], "PBEsol": [3.97, 3.97], "LDA": [3.45, 3.45]}, "energy_stored_in_each_field_J_per_cm3": {"r²SCAN+rVV10": [1.85, 1.85], "PBEsol": [1.96, 1.96], "LDA": [1.71, 1.71]}}, "soft_mode_along_a_b_c_per_cm": {"r²SCAN+rVV10": [186, 186, 348], "PBEsol": [183, 183, 334], "LDA": [258, 258, 353]}, "its_share_of_the_ions'_permittivity": {"r²SCAN+rVV10": [0.11, 0.11, 0.5], "PBEsol": [0.1, 0.1, 0.45], "LDA": [0.43, 0.43, 0.51]}, "the_cell's_lowest_and_highest_optical_vibration_per_cm": {"PBEsol": [68, 815]}, "gap_eV": {"r²SCAN+rVV10": 2.44, "PBEsol": 2.06, "LDA": 2.02, "HSE06": 3.62, "dielectric-dependent hybrid": 3.49}, "dielectric-dependent_hybrid's_share_of_exact_exchange": 0.158, "space_group": {"r²SCAN+rVV10": "P-42m", "PBEsol": "P-42m", "LDA": "P-42m"}, "a_b_c_A": {"r²SCAN+rVV10": [3.757, 3.757, 9.538], "PBEsol": [3.754, 3.754, 9.581], "LDA": [3.725, 3.725, 9.497]}, "angles_deg": {"r²SCAN+rVV10": [90.0, 90.0, 90.0], "PBEsol": [90.0, 90.0, 90.0], "LDA": [90.0, 90.0, 90.0]}, "volume_per_formula_unit_A3": {"r²SCAN+rVV10": 33.66, "PBEsol": 33.75, "LDA": 32.94}, "mean_polar_shift_of_Ti_along_a_b_c_A": {"r²SCAN+rVV10": [0.0, 0.0, 0.0], "PBEsol": [0.0, 0.0, 0.0], "LDA": [0.0, 0.0, 0.0]}, "what_explains_them_in_r²SCAN+rVV10": {"by_element": {"Ti": {"mean_bond_A": 1.944, "shortest_bond_A": 1.923, "coordination": 6.0, "largest_shift_A": 0.02, "mean_PBEsol_born_charge_along_a_b_c_e": [6.31, 6.31, 5.59]}, "Ge": {"mean_bond_A": 1.894, "shortest_bond_A": 1.891, "coordination": 6.0, "largest_shift_A": 0.0, "mean_PBEsol_born_charge_along_a_b_c_e": [4.97, 4.97, 4.66]}, "O": {"largest_shift_A": 0.08, "mean_PBEsol_born_charge_along_a_b_c_e": [-3.07, -3.07, -2.74]}}, "framework's_bonds": {"ideal": 48, "lost": 0, "new": 0}, "valence_edge": {"over_the_mean_potential_at_the_oxygen_cores_eV": 122.5, "elements'_shares": {"O": 0.96}}, "conduction_edge": {"over_the_mean_potential_at_the_oxygen_cores_eV": 124.94, "elements'_shares": {"Ti": 0.98}}}, "changes": {"from": "anatase TiO₂, stress-free", "1000 over the mean static permittivity": {"r²SCAN+rVV10": 6.2, "PBEsol": 6.2, "LDA": 6.5, "methods_agree_on_the_sign": "yes"}, "the permittivity between fields of ±1 MV/cm along the most polarisable axis": {"r²SCAN+rVV10": -14.4, "PBEsol": -16.7, "LDA": -13.2, "methods_agree_on_the_sign": "yes"}, "the gap, in eV": {"r²SCAN+rVV10": -0.11, "PBEsol": -0.08, "LDA": -0.09, "HSE06": -0.07, "dielectric-dependent hybrid": -0.01, "methods_agree_on_the_sign": "too close to tell"}}, "r²SCAN+rVV10_structure": {"cell_A": [[3.757, 3.757, 0.0], [3.757, -3.757, 0.0], [0.0, 0.0, -9.538]], "fractional_positions": {"Ti": "0.0000 0.5000 0.5000; 0.2500 0.2500 0.2520; 0.0000 0.0000 0.0000; 0.2500 0.7500 0.7480; 0.7500 0.2500 0.7480; 0.7500 0.7500 0.2520; 0.5000 0.5000 0.0000", "Ge": "0.5000 0.0000 0.5000", "O": "0.0000 0.5000 0.2951; 0.0000 0.5000 0.7049; 0.0000 0.0000 0.7919; 0.5000 0.0000 0.3007; 0.2510 0.2490 0.0434; 0.2533 0.2467 0.4608; 0.5000 0.0000 0.6993; 0.0000 0.0000 0.2081; 0.2533 0.7533 0.5392; 0.2510 0.7510 0.9566; 0.5000 0.5000 0.7919; 0.7467 0.2467 0.5392; 0.7490 0.7510 0.0434; 0.7467 0.7533 0.4608; 0.7490 0.2490 0.9566; 0.5000 0.5000 0.2081"}}, "run_times": ["a search with the learned potential PET-MAD (24 atoms): 48 s on 16 vCPUs (AMD EPYC).", "PBEsol relaxation in VASP, 2 runs (24 atoms): 119 to 165 s each on 16 vCPUs (AMD EPYC).", "PBEsol forces on displaced atoms in VASP (24 atoms): 872 s on 16 vCPUs (AMD EPYC).", "r²SCAN+rVV10 relaxation in VASP (24 atoms): 579 s on 16 vCPUs (Intel Xeon).", "PBEsol permittivity and Born charges by perturbation theory in VASP, 2 runs (24 atoms): 909 to 1,094 s each on 16 vCPUs (AMD EPYC).", "r²SCAN+rVV10 forces on displaced atoms in VASP (24 atoms): 908 s on 16 vCPUs (AMD EPYC).", "r²SCAN+rVV10 forces on a crystal that slides across the grid in VASP (24 atoms): 275 s on 16 vCPUs (Intel Xeon).", "r²SCAN+rVV10 relaxation under constant forces in VASP (24 atoms): 617 s on 16 vCPUs (AMD EPYC).", "r²SCAN+rVV10 levels on a fine mesh in VASP (24 atoms): 616 s on 16 vCPUs (AMD EPYC).", "PBEsol relaxation under constant forces in VASP (24 atoms): 176 s on 16 vCPUs (AMD EPYC).", "PBEsol levels on a fine mesh in VASP, 2 runs (24 atoms): 288 to 353 s each on 16 vCPUs (AMD EPYC).", "LDA relaxation in VASP (24 atoms): 667 s on 16 vCPUs (AMD EPYC).", "LDA forces on displaced atoms in VASP, 2 runs (24 atoms): 126 to 356 s each on 16 vCPUs (AMD EPYC).", "LDA permittivity and Born charges by perturbation theory in VASP (24 atoms): 718 s on 16 vCPUs (AMD EPYC).", "LDA relaxation under constant forces in VASP (24 atoms): 104 s on 16 vCPUs (AMD EPYC).", "LDA levels on a fine mesh in VASP (24 atoms): 235 s on 16 vCPUs (AMD EPYC).", "HSE06 single point in VASP (24 atoms): 993 s on 32 vCPUs (AMD EPYC).", "dielectric-dependent hybrid single point in VASP (24 atoms): 783 s on 32 vCPUs (AMD EPYC)."]}